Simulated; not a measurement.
{"formula": "MnFeSi2O6", "space_group": "C2/c", "property": "refractive index and optical absorption", "method": {"name": "r²SCAN+U by independent particles, moved to HSE06's gap, without excitons, local fields, phonons or spin–orbit coupling", "program": "dft", "known_error": "We have no test on magnets, and in our tests on 54 other crystals with direct gaps over 1.2 eV, it missed the refractive index measured below the gap by 3% on average."}, "notes": ["In a magnet one shift for all transitions is crude, and those within an ion's own shell, which colour many such crystals, are missing.", "The onsets share the error of HSE06's gap. In our tests on 44 magnetic insulators of 3d metals, HSE06 missed the measured gap, mostly an edge of absorption, by 0.7 eV on average, and was usually too wide.", "The remaining notes are on the crystal's structure and ground state.", "In our tests on oxides, the gap in r²SCAN with a U missed measured ones by 0.5 eV on average, and was about as often too wide as too narrow.", "r²SCAN+U can choose the wrong magnetic order, or give one to a crystal that really has none."], "caution": "The crystal's structure or ground state is in some doubt; see the notes after the results.", "structure": {"cell": {"a": 9.852, "b": 9.311, "c": 5.318, "beta": 109.41}, "sites": [["Mn", "4e", 0, 0.1013, 0.25], ["Fe", "4e", 0, 0.7487, 0.25], ["Si", "8f", 0.1992, 0.4157, 0.2313], ["O", "8f", 0.1213, 0.2646, 0.1258], ["O", "8f", 0.1261, 0.0875, 0.6613], ["O", "8f", 0.1464, 0.5265, 0.9754]], "relaxed_in": "r²SCAN+U (U = 1.7 eV on Mn and 2.5 eV on Fe)", "starting_structure": "a calculated one from the Alexandria database"}, "values": {"refractive_index_at_long_wavelengths": 1.73, "electronic_permittivity": 3.01, "refractive_index_at_589_nm": 1.76, "refractive_index_at_589_nm_by_polarisation": {"at 14° from a": 1.74, "along b": 1.75, "at 33° from c": 1.78}, "birefringence_at_long_wavelengths": 0.039, "birefringence_at_589_nm": 0.042, "abbe_number": 48, "onset_of_direct_absorption_at_1_per_μm_eV": 4.35, "onset_above_band_gap_eV": 0.6, "onset_of_direct_absorption_at_10_per_μm_eV": 6.09, "direct_absorption_at_589_nm_per_μm": 0, "efficiency_of_an_ideal_solar_cell_0.5_μm_thick_by_direct_absorption_percent": 0.0}, "ground_state": {"method": "r²SCAN+U", "program": "dft", "energy_above_hull_meV_per_atom": 3, "magnetic_order": "antiferromagnetic"}, "notes_on_the_results": {"notes": ["Every transition is moved up by 0.65 eV, which makes the least direct gap 3.80 eV, as in HSE06. The band gap in HSE06 is 3.75 eV, and without phonons nothing is absorbed between the two.", "The transition across r²SCAN+U's least direct gap, at Γ, is weak: its Kane energy 2|p|²/m is 0.03 eV, as a mean over polarisations. The first transition at that point whose mean Kane energy is 1 eV or more lies 2.32 eV higher.", "Direct absorption that is under 1 per μm, but can still matter in a thick piece, begins at the least direct gap of 3.80 eV.", "Some polarisation reaches 1 per μm at 4.26 eV, and at 4.82 eV all of them do, a spread of 0.57 eV. The first polarisation lies along b and the last along b, 0° apart. In between, the strongest absorption falls back to 0.74 per μm, at 4.72 eV.", "Up to 11 eV, the mean ε₂, smoothed by 0.1 eV, has peaks of 0.23 at 5.0 eV and 0.75 at 6.3 eV.", "The remaining notes are on the crystal's structure and ground state.", "The crystal's relaxation moved far from the starting structure."]}, "run_times": {"this_property": ["HSE06 single point with band energies (20 atoms, 24 k-points, bands at 3 k-points, spin-polarised): 63 s on 16 vCPUs (AMD EPYC).", "r²SCAN+U single point with independent-particle optics (20 atoms, 168 k-points, 84-point k-mesh for the optics, 149 bands, k·p interpolation between the k-points, spin-polarised): 67 s on 16 vCPUs (AMD EPYC).", "r²SCAN+U single point with independent-particle optics (20 atoms, 168 k-points, 1 k-point for the optics, 50 empty bands, spin-polarised): 68 s on 16 vCPUs (AMD EPYC).", "Together these used 53 vCPU-minutes."]}}